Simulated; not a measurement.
{"formula": "EuSbBS4", "space_group": "Pnma", "property": "relaxed structure and formation energy", "method": {"name": "r²SCAN", "program": "dft", "known_error": "On compounds other than oxides and halides in our tests, it missed measured formation enthalpies by 0.06 eV per atom and volumes by 1.6% on average. Its competing phases and elements may have used any of our builds. Put on one zero, their energies agreed within 0.13 meV per atom in nine of ten, but about one magnetic run in fifty ended in another state."}, "notes": ["A learned potential took the relaxation's first steps, and DFT finished it. No distortion of lower symmetry was looked for, except any that an order of spins or orbitals brings, so the crystal may be unstable against one.", "The values with spin–orbit coupling rest on a further run, with no atom moved and the spins started along c. All the others leave it out.", "The hull is built from a list of measured and predicted phases of these elements, in the same method. Most of those were relaxed by a learned potential and then loosely by DFT, which in a few left the potential's cell as it was.", "A label such as S1 counts that element's sites, in the structure's order.", "Our list of phases has no other structure of this formula, so none was compared.", "r²SCAN can make the volume of a compound of divalent Eu 5% too small.", "Its two gaps alone don't show whether spin–orbit coupling has inverted the bands.", "With spin–orbit coupling a gap in r²SCAN is usually too narrow, unless the bands are inverted, so it needn't be nearer the real one than the gap without.", "r²SCAN can choose the wrong magnetic order, or give one to a crystal that really has none."], "structure": {"cell": {"a": 9.33, "b": 6.182, "c": 11.283}, "sites": [["Eu", "4c", 0.0056, 0.25, 0.166], ["Sb", "4c", 0.1922, 0.25, 0.5494], ["B", "4c", 0.3084, 0.25, 0.9517], ["S", "4c", 0.3157, 0.25, 0.1105], ["S", "4c", 0.444, 0.25, 0.5915], ["S", "8d", 0.1989, 0.0015, 0.3697]], "relaxed_in": "r²SCAN", "before_relaxation": {"source": "a guess, made by putting other elements into another crystal's structure, and relaxing or resizing it with learned potentials", "space_group": "Pnma", "cell": {"a": 9.389, "b": 6.171, "c": 11.34}, "sites": [["Eu", "4c", 0.0066, 0.25, 0.1646], ["Sb", "4c", 0.1903, 0.25, 0.5512], ["B", "4c", 0.3079, 0.25, 0.9545], ["S", "4c", 0.3144, 0.25, 0.1128], ["S", "4c", 0.4421, 0.25, 0.5918], ["S", "8d", 0.1989, 0.0014, 0.3727]]}}, "values": {"formation_energy_eV_per_atom": -1.009, "energy_above_hull_meV_per_atom": 4, "cohesive_energy_eV_per_atom": 4.26, "band_gap_eV": 0.36, "gap_is_direct": true, "least_direct_gap_eV": 0.36, "density_g_per_cm3": 4.21, "volume_Å3_per_atom": 23.24, "magnetic_order": "ferromagnetic", "kind_of_order_is_decided_in_this_method": true, "net_moment_μB_per_formula_unit": 7.0, "formation_energy_with_spin_orbit_eV_per_atom": -1.005, "band_gap_with_spin_orbit_eV": 0.17, "dimensions_of_bonding": 3, "is_polar": false, "nearest_neighbours_Å": {"B–S": 1.79, "Sb–S": 2.4, "Eu–S": 2.96}, "neighbours": {"Eu": "9 S at 2.96 to 3.30 Å", "Sb": "5 S (1 at 2.40, 2 at 2.54 and 2 at 3.17 Å) [distorted SbS₃ trigonal pyramid]", "B": "3 S (1 at 1.79 and 2 at 1.81 Å)", "S1": "1 B at 1.79 Å, 2 Eu at 2.96 and 3.08 Å and 2 Sb at 3.17 Å", "S2": "1 Sb at 2.40 Å and 3 Eu (1 at 2.96 and 2 at 3.24 Å)", "S3": "1 B at 1.81 Å, 1 Sb at 2.54 Å (B–S–Sb 96°) and 2 Eu at 3.27 and 3.30 Å"}, "shortest_distances_of_other_pairs_Å": {"Sb–B": 3.28, "Eu–Sb": 3.8}, "lowest_mixture_of_other_formulas": [{"formula": "Eu2SbS4", "space_group": "Pnma", "share_of_atoms": 0.375, "formation_energy_eV_per_atom": -1.588, "structure_is_by_analogy": true}, {"formula": "SbBS3", "space_group": "P2_13", "share_of_atoms": 0.357, "formation_energy_eV_per_atom": -0.419, "structure_is_from": "our own calculations"}, {"formula": "EuB2S4", "space_group": "P2_1/c", "share_of_atoms": 0.25, "formation_energy_eV_per_atom": -1.075, "structure_is_from": "the Materials Project"}, {"formula": "Sb", "share_of_atoms": 0.018}], "energy_above_that_mixture_meV_per_atom": 4}, "notes_on_the_results": {"notes": ["Through its 9 S, Eu shares faces with 2 Eu and 1 Sb, edges with 2 Eu and 3 Sb, and corners with 2 Eu, 2 Sb and 6 B. Through its 5 S, Sb shares a face with 1 Eu, edges with 3 Eu and 2 B, and corners with 2 Eu and 2 Sb (Sb–S–Sb 155°). Through its 3 S, B shares edges with 2 Sb, and corners with 6 Eu.", "The formation energy is relative to distorted bcc Eu (antiferromagnetic in r²SCAN), rhombohedral Sb, α-rhombohedral B and orthorhombic S₈.", "The relaxed crystal is itself among the listed phases, one built by analogy with a form of BaSbBS₄.", "The band gap is direct, at Γ. Both edges of the gap belong to the majority spin. The valence bands are as high at a point near k = (0, 0.2, 0.42), to within 0.01 eV. r²SCAN puts europium's filled 4f states too high, so the real gap may be much wider than r²SCAN's. Here k is in the reciprocal axes of the conventional cell."]}, "run_times": {"relaxation_and_ground_state": ["The learned potential PET-OMat, first guess at the structure, which DFT may not use (28 atoms): 10 s on 4 vCPUs (Intel Xeon).", "r²SCAN single point (28 atoms, 16 k-points, spin-polarised): 68 s on 4 vCPUs (Intel Xeon).", "r²SCAN single point, 16 runs (spin-polarised): from 18 s (28 atoms, 36 k-points, light settings) to 98 s (28 atoms, 64 k-points) on 16 vCPUs, summing to 10 min.", "r²SCAN relaxation (28 atoms, 36 k-points, spin-polarised, 8 steps): 2.0 min on 16 vCPUs (Intel Xeon).", "r²SCAN single point with band energies, 3 runs (28 atoms, spin-polarised): from 41 s (24 k-points, bands at 18 k-points) to 2.0 min (64 k-points, bands at 71 k-points) on 16 vCPUs (Intel Xeon), summing to 3.5 min.", "r²SCAN+SOC single point with band energies, 2 runs (28 atoms, 24 k-points): 84 s (with a search for the band edges over many further k-points) and 2.5 min (bands at 18 k-points) on 16 vCPUs (Intel Xeon).", "Together these used 5.4 vCPU-hours."]}}